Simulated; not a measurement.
{"material": "amorphous Hf₀.₆Zn₀.₄O₀.₉₇N₀.₄₂ on Si", "family": "amorphous insulators on silicon, germanium and other cubic channels", "design": {"channel": "Si", "host": "Hf", "guest": "Zn", "share": 0.4, "nitrogen": 0.3}, "what": "one cell of amorphous Hf₀.₆Zn₀.₄O₀.₉₇N₀.₄₂", "formula": "Hf29Zn19N20O47", "method": "Quenched from the melt with the learned potential PET-MAD, which also gave the vibrations, and relaxed with its cell in r²SCAN (our DFT code). The gap with vibrations is from one snapshot, so its difference from the gap at rest is noisy. A gap is at Γ. It passes over one filled level for every 20 anions, and up to as many empty ones that are spread over fewer than ten atoms. The optical permittivity is from r²SCAN in VASP.", "check_against_measurements": {"summary": "This method failed its check, against internal photoemission from one group on 12 channels and photoemission from seven groups on silicon. Between channels, a change in the insulator's conduction edge over the channel's valence edge was 0.68 eV off (root mean square), where 0.5 was allowed and predicting no change gives 0.70. A change of insulator was 0.69 eV off for electrons, against 0.64, and 0.87 for holes, against 0.92. Without silica, both were about twice as far off as predicting no change. Against internal photoemission, the conduction edges of insulators other than silica lay 0.5 eV too low on silicon, on average, and 0.5 eV too high on germanium. Barriers for holes were 0.7 eV too high on average, and Al₂O₃'s and HfO₂'s on silicon 0.9 to 2.3 eV too high. Nine of the alloy channels weren't compared, SiGe among them. The channel's gap, which the barrier for electrons subtracts, is unchecked, as are the density, the permittivity and the bonds.", "properties": {}}, "caveats": ["By our own rule, a cell is partly crystallised if its cations' strongest Bragg peak is over half a perfect crystal's. Glassy ones have 0.15 to 0.4 of it, and some lie between.", "The hybrid's gaps of these glasses can miss those of real films by about 2 eV either way. Silica's is 9.9 eV against a measured 8.9 (Afanas'ev and Stesmans, 2000)."], "quench_ps": 14.7, "partly_crystallised": false, "density_g_cm3": 8.207, "optical_permittivity_zz": 4.843, "gap_ev": {"r2scan": 2.738, "hse06": 3.61, "dielectric_dependent_pbe0": 3.992, "dielectric_dependent_pbe0_with_vibrations": 3.825}, "cations": {"Hf": {"anions_around": 5.966, "median_bond_angstrom": 2.109}, "Zn": {"anions_around": 3.684, "median_bond_angstrom": 1.988}}, "largest_force_left_ev_angstrom": 0.034, "structure_from_learned_potential": {"lattice_angstrom": [[11.472, 0.0, 0.0], [0.0, 11.472, 0.0], [0.0, 0.0, 11.472]], "sites_fractional": [["N", 0.1204, 0.6405, 0.5009], ["O", 0.6172, 0.3155, 0.9864], ["O", 0.3932, 0.5507, 0.313], ["N", 0.767, 0.5317, 0.7865], ["Hf", 0.9273, 0.8322, 0.1467], ["Hf", 0.8703, 0.6757, 0.7147], ["Hf", 0.1127, 0.506, 0.6309], ["Hf", 0.6026, 0.2935, 0.4011], ["N", 0.1627, 0.5591, 0.8076], ["Zn", 0.7152, 0.7348, 0.4815], ["O", 0.27, 0.2969, 0.8756], ["Hf", 0.3093, 0.1366, 0.961], ["Zn", 0.1376, 0.296, 0.3317], ["O", 0.4809, 0.3705, 0.4958], ["Hf", 0.2831, 0.9051, 0.1943], ["Zn", 0.0941, 0.9744, 0.9935], ["Hf", 0.3295, 0.5978, 0.7572], ["O", 0.8186, 0.7051, 0.1021], ["O", 0.5863, 0.0885, 0.1058], ["Hf", 0.0753, 0.9832, 0.3563], ["O", 0.7924, 0.9351, 0.124], ["Hf", 0.8753, 0.1917, 0.3336], ["O", 0.9559, 0.09, 0.9626], ["Hf", 0.4516, 0.3609, 0.9359], ["O", 0.6188, 0.5743, 0.9695], ["O", 0.4076, 0.4898, 0.0514], ["Hf", 0.3178, 0.1453, 0.4446], ["Zn", 0.7249, 0.0616, 0.2013], ["O", 0.9541, 0.5314, 0.3246], ["O", 0.1425, 0.1705, 0.4582], ["N", 0.0313, 0.3648, 0.0119], ["O", 0.2739, 0.8026, 0.344], ["O", 0.9472, 0.062, 0.4627], ["Hf", 0.0137, 0.1961, 0.5891], ["O", 0.2014, 0.8503, 0.8987], ["O", 0.3007, 0.2935, 0.3329], ["N", 0.6056, 0.0992, 0.6097], ["O", 0.3602, 0.9839, 0.0478], ["O", 0.1186, 0.9043, 0.1631], ["Hf", 0.5784, 0.0168, 0.4459], ["Zn", 0.9019, 0.9157, 0.5342], ["Zn", 0.1396, 0.4144, 0.9006], ["Zn", 0.737, 0.6033, 0.2232], ["Zn", 0.725, 0.2084, 0.6291], ["N", 0.8173, 0.4769, 0.1134], ["O", 0.5017, 0.9025, 0.2988], ["O", 0.7115, 0.3562, 0.536], ["N", 0.2928, 0.0338, 0.8071], ["Hf", 0.3688, 0.4091, 0.2096], ["O", 0.7414, 0.779, 0.7727], ["Zn", 0.6107, 0.5071, 0.7827], ["Hf", 0.3937, 0.8747, 0.8915], ["Zn", 0.7053, 0.9051, 0.9763], ["O", 0.11, 0.3297, 0.6525], ["N", 0.0645, 0.0772, 0.7194], ["O", 0.4719, 0.1828, 0.8601], ["O", 0.1605, 0.1256, 0.0471], ["O", 0.8203, 0.2067, 0.1439], ["Hf", 0.0841, 0.7114, 0.9099], ["Hf", 0.4452, 0.7247, 0.3095], ["O", 0.7651, 0.3438, 0.319], ["Zn", 0.4655, 0.8282, 0.6095], ["O", 0.938, 0.2982, 0.4608], ["Hf", 0.889, 0.0912, 0.8044], ["O", 0.4276, 0.7168, 0.4908], ["O", 0.0337, 0.7889, 0.7478], ["N", 0.9783, 0.8309, 0.3261], ["O", 0.9866, 0.845, 0.9839], ["Zn", 0.2036, 0.1943, 0.7424], ["O", 0.2519, 0.0313, 0.319], ["N", 0.721, 0.0328, 0.8632], ["N", 0.353, 0.74, 0.146], ["Hf", 0.8395, 0.4503, 0.4558], ["Hf", 0.1541, 0.9192, 0.7232], ["O", 0.578, 0.6692, 0.207], ["O", 0.0751, 0.6359, 0.0788], ["Hf", 0.6811, 0.9318, 0.7182], ["O", 0.4809, 0.1521, 0.3664], ["N", 0.5489, 0.3525, 0.2377], ["O", 0.3771, 0.2584, 0.0822], ["O", 0.7465, 0.5994, 0.3943], ["Hf", 0.4448, 0.0836, 0.701], ["Hf", 0.9703, 0.6812, 0.4237], ["Zn", 0.3999, 0.3701, 0.6487], ["Hf", 0.7898, 0.5811, 0.9708], ["Hf", 0.4969, 0.6718, 0.0432], ["Hf", 0.0032, 0.2067, 0.0825], ["N", 0.869, 0.2403, 0.7089], ["N", 0.2932, 0.5124, 0.6043], ["N", 0.5493, 0.838, 0.9965], ["Zn", 0.6257, 0.1447, 0.9415], ["Hf", 0.0128, 0.4758, 0.1533], ["O", 0.2914, 0.7733, 0.6857], ["N", 0.4563, 0.46, 0.786], ["Hf", 0.7073, 0.3439, 0.14], ["N", 0.4985, 0.9133, 0.7499], ["N", 0.712, 0.1125, 0.3653], ["O", 0.8409, 0.9892, 0.6692], ["O", 0.3365, 0.21, 0.6204], ["N", 0.8679, 0.7571, 0.5508], ["Hf", 0.2426, 0.7584, 0.5102], ["Zn", 0.5358, 0.927, 0.1359], ["O", 0.9315, 0.6379, 0.8825], ["O", 0.1943, 0.4712, 0.1973], ["O", 0.3932, 0.697, 0.8925], ["Zn", 0.3821, 0.5056, 0.4683], ["O", 0.0064, 0.3112, 0.2393], ["O", 0.6287, 0.865, 0.5303], ["Zn", 0.2284, 0.6324, 0.1532], ["Zn", 0.8468, 0.4045, 0.7199], ["Zn", 0.4923, 0.1924, 0.1929], ["O", 0.4037, 0.0059, 0.5302], ["O", 0.1476, 0.9075, 0.5391], ["O", 0.9936, 0.0885, 0.2424], ["N", 0.9268, 0.5231, 0.5978]]}, "structure_after_r2scan": {"lattice_angstrom": [[11.737, 0.068, -0.063], [0.068, 11.365, 0.002], [-0.063, 0.002, 11.302]], "sites_fractional": [["N", 0.1125, 0.6427, 0.5041], ["O", 0.6179, 0.3146, 0.9838], ["O", 0.3915, 0.5526, 0.31], ["N", 0.7628, 0.5329, 0.7801], ["Hf", 0.9332, 0.8281, 0.1448], ["Hf", 0.8722, 0.6719, 0.7138], ["Hf", 0.1139, 0.5048, 0.6312], ["Hf", 0.6035, 0.2976, 0.4046], ["N", 0.1658, 0.5592, 0.8087], ["Zn", 0.7103, 0.7329, 0.4832], ["O", 0.2725, 0.299, 0.8751], ["Hf", 0.3063, 0.1383, 0.9626], ["Zn", 0.1372, 0.2891, 0.3355], ["O", 0.488, 0.3807, 0.499], ["Hf", 0.2783, 0.9034, 0.1897], ["Zn", 0.0914, 0.9751, 0.9901], ["Hf", 0.3274, 0.5985, 0.7576], ["O", 0.8168, 0.7087, 0.0985], ["O", 0.5883, 0.0883, 0.1081], ["Hf", 0.0796, 0.984, 0.3594], ["O", 0.8011, 0.935, 0.1272], ["Hf", 0.8745, 0.1898, 0.3334], ["O", 0.9546, 0.0916, 0.963], ["Hf", 0.4538, 0.3592, 0.9355], ["O", 0.6192, 0.5699, 0.9684], ["O", 0.4079, 0.4896, 0.05], ["Hf", 0.3191, 0.1416, 0.442], ["Zn", 0.7259, 0.0593, 0.2011], ["O", 0.9507, 0.5355, 0.3222], ["O", 0.1439, 0.1619, 0.4606], ["N", 0.0287, 0.3676, 0.0093], ["O", 0.2707, 0.7967, 0.3408], ["O", 0.9485, 0.0628, 0.4631], ["Hf", 0.014, 0.1943, 0.5908], ["O", 0.2002, 0.8488, 0.9012], ["O", 0.2978, 0.2922, 0.3326], ["N", 0.6003, 0.1074, 0.6094], ["O", 0.3615, 0.9851, 0.0497], ["O", 0.1161, 0.904, 0.1615], ["Hf", 0.5802, 0.0193, 0.447], ["Zn", 0.8896, 0.9188, 0.5247], ["Zn", 0.1417, 0.413, 0.9023], ["Zn", 0.7373, 0.6044, 0.2199], ["Zn", 0.7244, 0.2071, 0.6329], ["N", 0.8165, 0.4777, 0.1095], ["O", 0.4993, 0.9034, 0.3013], ["O", 0.7164, 0.3596, 0.5387], ["N", 0.2925, 0.035, 0.8044], ["Hf", 0.3661, 0.4096, 0.2097], ["O", 0.7485, 0.7745, 0.7937], ["Zn", 0.6093, 0.507, 0.782], ["Hf", 0.3955, 0.8741, 0.891], ["Zn", 0.707, 0.898, 0.984], ["O", 0.1134, 0.3261, 0.651], ["N", 0.0598, 0.0721, 0.7211], ["O", 0.4703, 0.1788, 0.8643], ["O", 0.1593, 0.1279, 0.0441], ["O", 0.823, 0.2075, 0.144], ["Hf", 0.0802, 0.7113, 0.909], ["Hf", 0.446, 0.7269, 0.3073], ["O", 0.7644, 0.3432, 0.319], ["Zn", 0.4593, 0.836, 0.6046], ["O", 0.9396, 0.2982, 0.4594], ["Hf", 0.8865, 0.0846, 0.803], ["O", 0.4268, 0.7129, 0.4908], ["O", 0.035, 0.7858, 0.7456], ["N", 0.9798, 0.8339, 0.329], ["O", 0.9825, 0.8475, 0.9767], ["Zn", 0.2075, 0.191, 0.7379], ["O", 0.2524, 0.0279, 0.317], ["N", 0.722, 0.0299, 0.867], ["N", 0.3551, 0.7409, 0.1417], ["Hf", 0.8404, 0.4499, 0.4552], ["Hf", 0.1543, 0.9172, 0.7223], ["O", 0.5782, 0.6689, 0.2091], ["O", 0.0701, 0.648, 0.0877], ["Hf", 0.681, 0.9216, 0.7275], ["O", 0.4815, 0.1562, 0.3704], ["N", 0.5505, 0.3561, 0.2379], ["O", 0.3788, 0.2578, 0.0839], ["O", 0.7479, 0.5991, 0.3934], ["Hf", 0.4473, 0.0859, 0.7024], ["Hf", 0.9649, 0.6832, 0.4256], ["Zn", 0.3974, 0.372, 0.6463], ["Hf", 0.7873, 0.5855, 0.9659], ["Hf", 0.4989, 0.6679, 0.0422], ["Hf", 0.0039, 0.2075, 0.0829], ["N", 0.8699, 0.2359, 0.708], ["N", 0.2894, 0.5179, 0.5997], ["N", 0.5492, 0.8373, 0.9963], ["Zn", 0.6256, 0.1425, 0.9414], ["Hf", 0.0147, 0.4788, 0.1527], ["O", 0.2929, 0.7737, 0.6853], ["N", 0.4568, 0.4611, 0.7847], ["Hf", 0.7091, 0.3453, 0.139], ["N", 0.4995, 0.9149, 0.7516], ["N", 0.7143, 0.1104, 0.3678], ["O", 0.8292, 0.985, 0.6664], ["O", 0.3384, 0.2118, 0.6154], ["N", 0.8592, 0.7589, 0.5526], ["Hf", 0.2412, 0.7506, 0.5081], ["Zn", 0.53, 0.93, 0.1353], ["O", 0.9356, 0.6263, 0.8826], ["O", 0.1955, 0.4742, 0.1906], ["O", 0.3972, 0.6968, 0.8909], ["Zn", 0.3934, 0.5187, 0.4726], ["O", 0.0106, 0.3162, 0.2399], ["O", 0.6254, 0.8642, 0.5347], ["Zn", 0.2278, 0.6377, 0.1555], ["Zn", 0.8457, 0.403, 0.7176], ["Zn", 0.4967, 0.1949, 0.1945], ["O", 0.4062, 0.0034, 0.5298], ["O", 0.1531, 0.9059, 0.5363], ["O", 0.9993, 0.0938, 0.2443], ["N", 0.93, 0.52, 0.6004]]}, "run_times": ["r²SCAN and HSE06 on the channel's crystal in our DFT code (8 atoms): 26 s on 16 vCPUs (Intel Xeon).", "melt, quench and vibrations of the glass with PET-MAD, 6 runs (115 atoms): 2,425 to 2,630 s each on 4 vCPUs (AMD EPYC).", "r²SCAN relaxation of the glass in our DFT code, 6 runs (115 atoms): 299 to 652 s each on 16 vCPUs (AMD EPYC, Intel Xeon).", "levels of the glass in our DFT code, once with HSE06 and twice with dielectric-dependent PBE0, 6 runs (115 atoms): 598 to 2,088 s each on 16 vCPUs (AMD EPYC, Intel Xeon).", "melt and quench of the insulator on the channel with PET-MAD, 10 runs (229 atoms): 528 to 1,390 s each on 16 vCPUs (AMD EPYC, Intel Xeon).", "r²SCAN relaxation of the stack in our DFT code, 10 runs (229 atoms): 184 to 527 s each on 16 vCPUs (AMD EPYC, Intel Xeon)."]}